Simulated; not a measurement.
{"title": "FNO replacing CH₃ on (*O)Si(CH₃)₃, on α-cristobalite SiO₂(101) with 2.4 OSiMe₃ and 2.4 OH per nm²", "sort": "exchange of an end group", "process": "chemical etching, by neutral molecules or atoms in a vacuum, with no ions, light or solvent", "equation": "(*O)Si(CH₃)₃ + FNO(g) → (*O)SiF(CH₃)₂ + CH₃(NO)(g)", "notation": "A star marks an atom that is bound to the rest of the solid, a dot a dangling bond, and (g) one molecule or atom in the gas.", "surface": "α-cristobalite SiO₂(101) with 2.4 OSiMe₃ and 2.4 OH per nm².", "molecules": ["FNO, nitrosyl fluoride"], "series": [{"series": "A molecule breaks one of a surface atom's bonds (the proton's relay: none; the surface: α-cristobalite SiO₂(101) with 2.4 OSiMe₃ and 2.4 OH per nm²; the site: 1; the bond: to CH₃; the atom's end groups: (CH₃)₃; the atom's bonds to the solid: 1)", "what_changes": "the etchant", "here": "FNO"}], "method": {"slab": "The slab was cut from the bulk crystal, with two sheets of tetrahedra. Its lowest layers are held at the bulk's places, and their cut bonds are capped with H. Its top was annealed with the learned potential PET-MAD-S 1.6, and r²SCAN+rVV10 then chose among several forms. SiMe₃ took the place of H in half of the silanols. For this record DFT relaxed all but the 40 held atoms of the slab's 160 (Si₃₆C₁₂H₄₈O₆₄), in a periodic cell of 12.86 by 12.86 Å at 99° (1.63 nm²) that is 27.5 Å high.", "dft": "Plane-wave PAW DFT, with a cutoff of 570 eV (around which the plane waves fade out), the Γ point alone, Gaussian smearing of 0.01 eV and a dipole correction. Each gas is one molecule in a box, at the same cutoff. Structures were converged on r²SCAN+rVV10's own forces, to 0.03 eV/Å unless a doubt says otherwise, by our optimiser, in which a learned potential only chooses the next point. Each energy is then a single point with a search for lower electronic states, magnetic ones included. The values in HSE06-D3(BJ), rev-vdW-DF2, RPBE and ωB97M-V are such single points on r²SCAN+rVV10's structures, and not those methods' own minima or saddles. RPBE has no dispersion term, so can put a state that dispersion binds, as it does a large adsorbed molecule, far too high.", "search": "Paths were searched with the potential PET-MAD (PET-MAD-S 1.6, learned from r²SCAN without spin), with D3(BJ) added. From 3 choices of reacting atoms it relaxed 176 poses with the bonds half made, tried to climb from 32 of them to saddles, and drove the bonds from 10 other starts, and found 8 paths, repeats included. 2 of the lowest paths were then tried in DFT. The record gives one that runs downhill from the gas if there is one, and otherwise the lowest, preferring those without side reactions. Each saddle has a negative curvature in DFT, and was followed down on both sides. A lower path, or another reaction altogether, may exist. Any barrier between the gas and the path's start wasn't searched for in DFT. Beside those counts, a second search from 40 new starts, with another learned potential, offered DFT no further path. Paths that begin after some other reaction were refused. That was so for 1 of the first search's tries, so another reaction may come first. The lowest product was also sought by a second search, from new starts.", "clusters": "A value “on a cluster” is the slab's in ωB97M-V, plus the named method's less ωB97M-V's on C3H10FNO2Si, which is cut from each structure around the reacting atoms, with H on its 1 cut bonds. A gas is its own cluster. Those runs are the DFT code's, all-electron and scalar-relativistic, with the functionals in x2c-TZVPPall with added diffuse functions, and with no counterpoise correction. CCSD(T) is on restricted Hartree–Fock orbitals, with a frozen core and frozen natural orbitals, in x2c-TZVPPall, and MP2 adds the step to x2c-QZVPPall with diffuse functions, without extrapolating. Whatever the cluster leaves out, such as most of a molecule's binding by dispersion, stays the hybrid's. As a test of the cut, the change from r²SCAN+rVV10 to ωB97M-V in the barrier differs by 0.07 eV between cluster and slab, or 6% of that value. The lowest product has a cluster of its own, around its reacting atoms and any other changed bonds, which is cut from the surface before the step too. No test of that cut is given.", "zero_point_terms": "They are harmonic, from the vibrations of 17 atoms at and around the reacting bonds, with all the others held.", "warnings": "The optimiser's points go through the program's interface for dynamics, which can warn of a trajectory's energy whenever the search jumps to an unrelated structure. A real change of electronic state at a given structure shows against its single point, and is then listed as a doubt."}, "known_errors": ["Where 17 saddles from the same search were set against experiments, mostly for small molecules on silicon and metals, r²SCAN+rVV10's energy from the gas was off by 0.38 eV on average (70% of their mean size), and too low in 16. Against seven measured activation energies of eliminations from silanes, halodisilanes and germanes in the gas, r²SCAN+rVV10 with zero-point terms was off by 0.18 eV on average (8%), and missed our mark on the changes between like reactions (0.28 eV off, or about 100% of their mean size). On those molecules ωB97M-V (7%) and CCSD(T) (5%) met our marks. The highest step of one atom's removal didn't predict the measured activation energies of eight whole etches of Si and SiO₂, and missed our mark. Three of those, all by halogens or their atoms, had a stage for which no path to a stable product was found, and the other five were off by 0.8 eV on average (about 80%).", "In a random 44 steps with a whole barrier, a harder search from another seed moved that by a mean 0.04 eV (3%), and lowered no highest saddle by over 0.05 eV, but in two it found only a barrier 0.3 or 0.5 eV (5 or 48%) higher. Of eight with a partial or stray path, it lowered one by 1.05 eV (75% of those barriers' mean). Of 11 with no barrier, it gave a saddle in one. ", "Energies are electronic ones, extrapolated to no smearing, with no zero-point, thermal or entropy terms and no spin–orbit coupling. They hold for this slab and coverage, and the slab's size wasn't varied for this case."], "doubts": ["In this step both of the molecule's halves form new bonds. A step in which one atom is taken and the rest escapes as a radical wasn't searched, and may be easier.", "Some of these results are doubtful; see the notes after them."], "reacting_bonds": {"mechanism_searched": "The reacting Si atom gains F, and the C atom from which it parts gains NO.", "site_and_mechanism": "directly", "bonds_to_form": ["Si134–F161", "C135–N162"], "bonds_to_break": ["F161–N162", "Si134–C135"]}, "outcome": "One saddle was found on the path.", "values": [{"quantity": "barrier", "definition": "The energy of the saddle less that of intermediate 1.", "eV": {"r²SCAN+rVV10": 1.18, "CCSD(T) on a cluster": 1.45, "HSE06-D3(BJ)": 1.5, "rev-vdW-DF2": 1.2, "RPBE": 1.8, "ωB97M-V": 1.47}, "agreement": "The slab's 4 methods with dispersion span 0.32 eV, or 27% of r²SCAN+rVV10's value.", "zero_point_term_to_add_eV": {"r²SCAN+rVV10": 0.04}}, {"quantity": "saddle's energy from the gas", "definition": "The energy of the saddle less that of the reactants apart. It's negative where the saddle lies below the gas's level.", "eV": {"r²SCAN+rVV10": 1.05, "CCSD(T) on a cluster": 1.31, "HSE06-D3(BJ)": 1.4, "rev-vdW-DF2": 1.1, "RPBE": 1.84, "ωB97M-V": 1.36}, "agreement": "The slab's 4 methods with dispersion agree on the sign, and span 0.35 eV, or 33% of r²SCAN+rVV10's value. RPBE, without dispersion, has the same sign as r²SCAN+rVV10.", "zero_point_term_to_add_eV": {"r²SCAN+rVV10": 0.05}}, {"quantity": "reverse barrier", "definition": "The energy of the saddle less that of the path's end.", "eV": {"r²SCAN+rVV10": 3.3, "CCSD(T) on a cluster": 3.88, "HSE06-D3(BJ)": 3.76, "rev-vdW-DF2": 3.17, "RPBE": 3.42, "ωB97M-V": 3.85}, "agreement": "The slab's 4 methods with dispersion span 0.68 eV, or 21% of r²SCAN+rVV10's value.", "zero_point_term_to_add_eV": {"r²SCAN+rVV10": -0.02}}, {"quantity": "largest rise", "definition": "Each method's own largest rise from one state to a later one, between the reactants and the products, among the states that it calculated. In r²SCAN+rVV10 it's from intermediate 1 to the saddle.", "eV": {"r²SCAN+rVV10": 1.18, "CCSD(T) on a cluster": 1.45, "HSE06-D3(BJ)": 1.5, "rev-vdW-DF2": 1.2, "RPBE": 1.84, "ωB97M-V": 1.47}, "agreement": "The slab's 4 methods with dispersion span 0.32 eV, or 27% of r²SCAN+rVV10's value.", "zero_point_term_to_add_eV": {"r²SCAN+rVV10": 0.04}}, {"quantity": "adsorption energy", "definition": "The energy of intermediate 1 less that of the reactants apart. It's negative where the gas binds, before it reacts. Only places near the reacting sites were searched.", "eV": {"r²SCAN+rVV10": -0.13, "CCSD(T) on a cluster": -0.13, "HSE06-D3(BJ)": -0.1, "rev-vdW-DF2": -0.11, "RPBE": 0.04, "ωB97M-V": -0.12}, "agreement": "The slab's 4 methods with dispersion agree on the sign, and span 0.03 eV, or 23% of r²SCAN+rVV10's value. RPBE, without dispersion, has the opposite sign to r²SCAN+rVV10.", "zero_point_term_to_add_eV": {"r²SCAN+rVV10": 0.02}}, {"quantity": "reaction energy", "definition": "The energy of the products apart less that of the reactants apart. It's negative where the step releases energy. The surface after was relaxed from this path's end, and may not be in its lowest form.", "eV": {"r²SCAN+rVV10": -1.88, "CCSD(T) on a cluster": -2.18, "HSE06-D3(BJ)": -2.0, "rev-vdW-DF2": -1.74, "RPBE": -1.74, "ωB97M-V": -2.11}, "agreement": "The slab's 4 methods with dispersion agree on the sign, and span 0.37 eV, or 20% of r²SCAN+rVV10's value. RPBE, without dispersion, has the same sign as r²SCAN+rVV10.", "zero_point_term_to_add_eV": {"r²SCAN+rVV10": 0.04}}, {"quantity": "reaction energy to the lowest product found", "definition": "The same equation's energy, to the lowest product of a separate search over sites and conformers, which a learned potential proposed and DFT relaxed. No path to that product was calculated. This case's series take this value. Its route or site: directly. In it Si134 is bonded to O133, F161, C139 and C135; F161 is bonded to Si134.", "eV": {"r²SCAN+rVV10": -2.11, "CCSD(T) on a cluster": -2.38, "HSE06-D3(BJ)": -2.25, "rev-vdW-DF2": -2.02, "RPBE": -2.19, "ωB97M-V": -2.31}, "agreement": "The slab's 4 methods with dispersion agree on the sign, and span 0.29 eV, or 14% of r²SCAN+rVV10's value. RPBE, without dispersion, has the same sign as r²SCAN+rVV10."}, {"quantity": "reaction energy before anything leaves", "definition": "The energy of the path's end less that of the reactants apart. In r²SCAN+rVV10 the path's end lies 0.24 eV above the lowest adsorbed product found.", "eV": {"r²SCAN+rVV10": -2.25, "CCSD(T) on a cluster": -2.56, "HSE06-D3(BJ)": -2.37, "rev-vdW-DF2": -2.08, "RPBE": -1.58, "ωB97M-V": -2.49}, "agreement": "The slab's 4 methods with dispersion agree on the sign, and span 0.41 eV, or 18% of r²SCAN+rVV10's value. RPBE, without dispersion, has the same sign as r²SCAN+rVV10.", "zero_point_term_to_add_eV": {"r²SCAN+rVV10": 0.07}}, {"quantity": "desorption energy of what leaves", "definition": "The energy of the products apart less that of the path's end. It includes the surface's relaxation afterwards, and no barrier to it was searched for. In r²SCAN+rVV10 its surface after the step lies 0.22 eV above the lowest product found, so a better way to the gas may need up to that much less. In r²SCAN+rVV10 the path's end lies 0.24 eV above the lowest adsorbed product found.", "eV": {"r²SCAN+rVV10": 0.37, "CCSD(T) on a cluster": 0.38, "HSE06-D3(BJ)": 0.37, "rev-vdW-DF2": 0.33, "RPBE": -0.16, "ωB97M-V": 0.38}, "agreement": "The slab's 4 methods with dispersion agree on the sign, and span 0.05 eV, or 14% of r²SCAN+rVV10's value. RPBE, without dispersion, has the opposite sign to r²SCAN+rVV10.", "zero_point_term_to_add_eV": {"r²SCAN+rVV10": -0.03}}, {"quantity": "reaction energy to the lowest adsorbed product found", "definition": "The energy of a lower form of the path's end less that of the reactants apart. DFT had met it in this case's searches, and relaxed it again, but no path to it is given. The atoms that are to leave lie up to 2.1 Å from their places at the path's end, and the others up to 1.1 Å. No bond's length differs by over 15%. This adsorbed product's surface isn't in the lowest product's form, on which a lower adsorbed state probably exists.", "eV": {"r²SCAN+rVV10": -2.49, "HSE06-D3(BJ)": -2.6, "rev-vdW-DF2": -2.32, "RPBE": -1.66, "ωB97M-V": -2.7}, "agreement": "The slab's 4 methods with dispersion agree on the sign, and span 0.38 eV, or 15% of r²SCAN+rVV10's value. RPBE, without dispersion, has the same sign as r²SCAN+rVV10.", "zero_point_term_to_add_eV": {"r²SCAN+rVV10": 0.09}}, {"quantity": "desorption energy from the lowest adsorbed product found", "definition": "The energy of the products apart less that of this adsorbed product. It includes the surface's relaxation afterwards, and no barrier to it was searched for. It ends at the path's own surface after the step. In r²SCAN+rVV10 its surface after the step lies 0.22 eV above the lowest product found, so a better way to the gas may need up to that much less.", "eV": {"r²SCAN+rVV10": 0.61, "HSE06-D3(BJ)": 0.61, "rev-vdW-DF2": 0.57, "RPBE": -0.08, "ωB97M-V": 0.58}, "agreement": "The slab's 4 methods with dispersion agree on the sign, and span 0.04 eV, or 7% of r²SCAN+rVV10's value. RPBE, without dispersion, has the opposite sign to r²SCAN+rVV10.", "zero_point_term_to_add_eV": {"r²SCAN+rVV10": -0.05}}], "rate_constants": {"about": "log₁₀ of rates in s⁻¹ over one saddle at one site, by harmonic transition-state theory. Each takes its method's energies, and r²SCAN+rVV10's quantum vibrations of the atoms that the zero-point terms cover, with those under 50 cm⁻¹ raised to that. The spread is that of the methods with dispersion. It isn't the whole error, since tunnelling, other paths, anharmonic motion and the other atoms' entropy are left out. None is given where a barrier is too low for the theory, or from a molecule that the method binds by under 3kT. They haven't been checked against measurements, and aren't rates of growth or etching.", "tables": [{"of": "From the gas over the saddle. It's for a free site and an ideal gas at 1 Torr, and holds while adsorbed molecules mostly desorb again. None is given where they would mostly fill the site.", "rates": [{"celsius": 25, "log10_per_second": {"r²SCAN+rVV10": -18.4, "CCSD(T) on a cluster": -22.9, "HSE06-D3(BJ)": -24.3, "rev-vdW-DF2": -19.2, "RPBE": -31.9, "ωB97M-V": -23.6}, "spread_in_decades": 5.9}, {"celsius": 250, "log10_per_second": {"r²SCAN+rVV10": -10.3, "CCSD(T) on a cluster": -12.9, "HSE06-D3(BJ)": -13.7, "rev-vdW-DF2": -10.8, "RPBE": -18.0, "ωB97M-V": -13.3}, "spread_in_decades": 3.4}, {"celsius": 600, "log10_per_second": {"r²SCAN+rVV10": -5.8, "CCSD(T) on a cluster": -7.4, "HSE06-D3(BJ)": -7.8, "rev-vdW-DF2": -6.1, "RPBE": -10.4, "ωB97M-V": -7.6}, "spread_in_decades": 2.0}]}, {"of": "From intermediate 1 over the saddle. The molecule can desorb instead, so this doesn't rank gases by how readily they react.", "rates": [{"celsius": 25, "log10_per_second": {"r²SCAN+rVV10": -10.1, "CCSD(T) on a cluster": -14.5, "HSE06-D3(BJ)": -15.4, "rev-vdW-DF2": -10.4, "RPBE": null, "ωB97M-V": -15.0}, "spread_in_decades": 5.3}]}, {"of": "Backwards from the path's end over the saddle. The molecule can desorb instead, so this doesn't rank gases by how readily they react.", "rates": [{"celsius": 25, "log10_per_second": {"r²SCAN+rVV10": -44.6, "CCSD(T) on a cluster": -54.4, "HSE06-D3(BJ)": -52.5, "rev-vdW-DF2": -42.5, "RPBE": null, "ωB97M-V": -53.9}, "spread_in_decades": 11.9}, {"celsius": 250, "log10_per_second": {"r²SCAN+rVV10": -20.9, "CCSD(T) on a cluster": -26.4, "HSE06-D3(BJ)": -25.3, "rev-vdW-DF2": -19.6, "RPBE": null, "ωB97M-V": -26.1}, "spread_in_decades": 6.8}, {"celsius": 600, "log10_per_second": {"r²SCAN+rVV10": -8.2, "CCSD(T) on a cluster": -11.5, "HSE06-D3(BJ)": -10.9, "rev-vdW-DF2": -7.4, "RPBE": null, "ωB97M-V": -11.3}, "spread_in_decades": 4.1}]}]}, "notes": ["Where two minima follow each other on the path, the saddle between them wasn't located. They can differ in conformation or in bonding."], "states": {"about": "All of these are r²SCAN+rVV10's, unless a key names another method. An atom's number is its place in the cell, and a bonded neighbour is any atom within about 1.3 times the sum of the covalent radii, which at a saddle can be a mere contact. Energies count from the surface before the step, with any arriving gas far away. An imaginary wavenumber is from DFT's curvature along a direction that the optimiser's model gave, so its size is a lower limit. Stiff vibrations are the harmonic ones above 1300 cm⁻¹, of the atoms around the reacting bonds alone. A slab's gap and edges are those of the whole thin slab at its k-points, surface states and underside included, so they aren't the material's own. Where a molecule has no bound empty level, its LUMO is a state of its box. The dipole is the whole cell's, and is positive where its positive end is on top.", "in_order": [{"state": "the surface before the step", "is": "a minimum", "lengths_Å": {"Si134–C135": 1.86}, "bonded_neighbours_Å": {"Si134": "O133 1.66, C139 1.86, C135 1.86, C143 1.86", "C135": "H138 1.09, H137 1.09, H136 1.09, Si134 1.86"}, "bader_charges_e": {"Si134": 3.06, "C135": -0.75}, "gap_eV": {"r²SCAN+rVV10": 5.93, "HSE06-D3(BJ)": 6.74}, "band_edges_from_the_vacuum_eV": {"r²SCAN+rVV10": {"highest_filled": -6.86, "lowest_empty": -0.93}, "HSE06-D3(BJ)": {"highest_filled": -7.51, "lowest_empty": -0.78}}, "dipole_e_Å": 0.44}, {"state": "the arriving gas", "is": "a molecule of NOF", "lengths_Å": {"F161–N162": 1.54}, "stiff_vibrations_per_cm": [1940], "bonded_neighbours_Å": {"F161": "N162 1.54", "N162": "O163 1.13, F161 1.54"}, "bader_charges_e": {"F161": -0.39, "N162": 0.81}, "homo_lumo_gap_eV": {"r²SCAN+rVV10": 4.05, "HSE06-D3(BJ)": 5.61}}, {"state": "the path's start", "is": "a minimum", "energy_eV": -0.1, "lengths_Å": {"Si134–F161": 3.65, "C135–N162": 3.74, "F161–N162": 1.55, "Si134–C135": 1.86}}, {"state": "intermediate 1", "is": "a minimum", "energy_eV": -0.13, "lengths_Å": {"Si134–F161": 3.84, "C135–N162": 3.57, "F161–N162": 1.56, "Si134–C135": 1.87}, "bonded_neighbours_Å": {"Si134": "O133 1.66, C139 1.86, C143 1.86, C135 1.87", "C135": "H138 1.09, H137 1.09, H136 1.09, Si134 1.87", "F161": "N162 1.56", "N162": "O163 1.12, F161 1.56"}, "bader_charges_e": {"Si134": 3.06, "C135": -0.75, "F161": -0.41, "N162": 0.82}, "gap_eV": {"r²SCAN+rVV10": 2.22, "HSE06-D3(BJ)": 3.56}, "dipole_e_Å": 0.47}, {"state": "the saddle", "is": "a saddle", "energy_eV": 1.05, "lengths_Å": {"Si134–F161": 1.8, "C135–N162": 2.26, "F161–N162": 2.07, "Si134–C135": 2.14}, "angles_deg": {"N162–F161–Si134": 81, "C135–Si134–F161": 82, "F161–N162–C135": 74, "Si134–C135–N162": 70}, "imaginary_wavenumber_per_cm": 122, "bonded_neighbours_Å": {"Si134": "O133 1.74, F161 1.80, C139 1.86, C143 1.88, C135 2.14", "C135": "H137 1.08, H138 1.09, H136 1.10, Si134 2.14", "F161": "Si134 1.80", "N162": "O163 1.11"}, "bader_charges_e": {"Si134": 3.05, "C135": -0.45, "F161": -0.78, "N162": 0.73}, "gap_eV": {"r²SCAN+rVV10": 2.13, "HSE06-D3(BJ)": 3.11}, "dipole_e_Å": 0.46}, {"state": "the path's end", "is": "a minimum", "energy_eV": -2.25, "lengths_Å": {"Si134–F161": 1.6, "C135–N162": 1.47, "F161–N162": 3.92, "Si134–C135": 4.45}, "bonded_neighbours_Å": {"Si134": "F161 1.60, O133 1.64, C139 1.84, C143 1.85", "C135": "H137 1.09, H136 1.09, H138 1.10, N162 1.47", "F161": "Si134 1.60", "N162": "O163 1.20, C135 1.47"}, "bader_charges_e": {"Si134": 3.17, "C135": 0.23, "F161": -0.88, "N162": 0.06}, "gap_eV": {"r²SCAN+rVV10": 1.97, "HSE06-D3(BJ)": 3.6}, "dipole_e_Å": -0.04}, {"state": "the surface after the step", "is": "a minimum", "lengths_Å": {"Si134–F161": 1.6}, "bonded_neighbours_Å": {"Si134": "F161 1.60, O133 1.64, C139 1.84, C143 1.85", "F161": "Si134 1.60"}, "bader_charges_e": {"Si134": 3.17, "F161": -0.88}, "gap_eV": {"r²SCAN+rVV10": 5.86, "HSE06-D3(BJ)": 6.72}, "band_edges_from_the_vacuum_eV": {"r²SCAN+rVV10": {"highest_filled": -6.95, "lowest_empty": -1.1}, "HSE06-D3(BJ)": {"highest_filled": -7.61, "lowest_empty": -0.89}}, "dipole_e_Å": 0.28}, {"state": "the leaving gas", "is": "a molecule of CH₃NO", "lengths_Å": {"C135–N162": 1.48}, "stiff_vibrations_per_cm": [1349, 1438, 1443, 1638, 3015, 3097, 3129], "bonded_neighbours_Å": {"C135": "H137 1.09, H138 1.09, H136 1.09, N162 1.48", "N162": "O163 1.20, C135 1.48"}, "bader_charges_e": {"C135": 0.24, "N162": 0.09}, "homo_lumo_gap_eV": {"r²SCAN+rVV10": 2.0, "HSE06-D3(BJ)": 3.63}}]}, "structures": {"about": "Positions in Å of the reacting groups and the atoms that hold them, with the vacuum along +z. The minima and saddles are r²SCAN+rVV10's. The slab is periodic in its plane, so two bonded atoms may be printed a cell apart.", "the path's start": "O133 8.73 8.33 14.36; Si134 8.10 8.14 15.89; C135 9.38 8.72 17.11; H136 9.73 9.72 16.85; H137 8.93 8.77 18.10; H138 10.25 8.07 17.16; C139 6.55 9.14 16.13; C143 7.64 6.35 16.12; F161 6.76 7.83 19.26; N162 7.72 6.74 19.82; O163 7.26 6.25 20.72", "the saddle": "O133 8.76 8.37 14.39; Si134 8.42 8.51 16.09; C135 9.57 10.30 15.96; H136 8.77 10.64 15.29; H137 9.58 10.93 16.85; H138 10.50 10.34 15.40; C139 6.62 8.98 16.06; C143 8.77 6.69 16.38; F161 8.56 8.83 17.86; N162 10.58 8.86 17.38; O163 11.10 9.58 18.05", "the path's end": "O133 8.70 8.27 14.31; Si134 8.02 8.00 15.77; C135 10.98 11.33 15.73; H136 10.35 10.44 15.65; H137 10.47 12.24 15.43; H138 11.87 11.12 15.12; C139 6.76 9.27 16.20; C143 7.35 6.29 15.95; F161 9.24 8.15 16.81; N162 11.45 11.37 17.12; O163 11.16 12.39 17.71"}, "notes_on_the_results": {"doubts": ["The groups are crowded, and this is one of several ways to place them.", "The single point of the path's end has a force of 0.09 eV/Å, where the run that made its structure had 0.02."]}, "run_times": ["search for the step's paths with the learned potential PET-MAD and D3(BJ) (163 atoms): 14,542 s on 16 vCPUs (AMD EPYC).", "starts for a second search with the learned potential PET-MAD and D3(BJ) (163 atoms): 824 s on 8 vCPUs (AMD EPYC).", "searches for saddles and their ends with a learned potential, and not DFT (163 atoms): 64 s on one shared H100.", "r²SCAN+rVV10 relaxation, with the learned potential PET-MAD choosing the steps, 12 runs (157 to 163 atoms): 46 to 364 s each on 16 vCPUs (AMD EPYC, AMD EPYC 9755, Intel Xeon, Intel Xeon Platinum 8488C).", "r²SCAN+rVV10 single point, with a search for lower electronic states, 16 runs (157 to 163 atoms): 64 to 891 s each on 16 vCPUs (AMD EPYC, Intel Xeon, Intel Xeon Platinum 8488C).", "r²SCAN+rVV10 relaxation of a molecule in the DFT code, with the learned potential PET-MAD choosing the steps, 3 runs (3 to 6 atoms): 26 to 41 s each on 8 vCPUs (AMD EPYC).", "r²SCAN+rVV10 single point of a molecule in the DFT code, with a search for lower electronic states, 3 runs (3 to 6 atoms): 22 to 188 s each on 8 vCPUs (AMD EPYC).", "r²SCAN+rVV10 search for saddles and their ends in the DFT code, with the learned potential PET-MAD choosing the steps (163 atoms): 5,817 s on 16 vCPUs (AMD EPYC).", "search for the lowest product with the learned potential PET-MAD and D3(BJ) (163 atoms): 575 s on 16 vCPUs (Intel Xeon).", "first guesses at the step's saddles with the learned potential PET-MAD and D3(BJ) (163 atoms): 611 s on 16 vCPUs (Intel Xeon).", "relaxations with a learned potential, and not DFT (157 atoms): 49 s on one shared H100.", "checks of the proposed structures with the learned potential PET-MAD and D3(BJ) (163 atoms): 99 s on 8 vCPUs (Intel Xeon).", "rev-vdW-DF2 single point, with a search for lower electronic states, 3 runs (157 to 163 atoms): 80 to 155 s each on 16 vCPUs (AMD EPYC, Intel Xeon, Intel Xeon 6975P-C).", "RPBE single point, with a search for lower electronic states, 3 runs (157 to 163 atoms): 36 to 87 s each on 16 vCPUs (AMD EPYC, Intel Xeon 6975P-C).", "HSE06-D3(BJ) single point, with a search for lower electronic states (157 atoms): 223 s on 16 vCPUs (AMD EPYC).", "ωB97M-V single point, with a search for lower electronic states (157 atoms): 849 s on 16 vCPUs (AMD EPYC).", "rev-vdW-DF2 single point of a molecule in the DFT code, with a search for lower electronic states, 2 runs (3 to 6 atoms): 15 to 43 s each on 8 vCPUs (AMD EPYC).", "RPBE single point of a molecule in the DFT code, with a search for lower electronic states, 2 runs (3 to 6 atoms): 7 to 26 s each on 8 vCPUs (AMD EPYC).", "HSE06-D3(BJ) single point of a molecule in the DFT code, with a search for lower electronic states, 2 runs (3 to 6 atoms): 19 to 37 s each on 8 vCPUs (AMD EPYC).", "ωB97M-V single point of a molecule in the DFT code, with a search for lower electronic states, 2 runs (3 to 6 atoms): 43 to 129 s each on 8 vCPUs (AMD EPYC).", "HSE06-D3(BJ) single point, with a search for lower electronic states, 2 runs (160 to 163 atoms): 17 to 18 s each on one H100.", "ωB97M-V single point, with a search for lower electronic states, 2 runs (160 to 163 atoms): 34 to 53 s each on one H100.", "rev-vdW-DF2 single points on 4 structures in the DFT code, with a search for lower electronic states (163 atoms): 342 s on 16 vCPUs (AMD EPYC).", "RPBE single points on 4 structures in the DFT code, with a search for lower electronic states (163 atoms): 283 s on 16 vCPUs (Intel Xeon).", "HSE06-D3(BJ) single points on 4 structures in the DFT code, with a search for lower electronic states (163 atoms): 61 s on one H100.", "ωB97M-V single points on 4 structures in the DFT code, with a search for lower electronic states (163 atoms): 182 s on one H200.", "r²SCAN+rVV10 force constants by finite differences in the DFT code, 6 runs (157 to 163 atoms): 876 to 2,264 s each on 16 vCPUs (AMD EPYC, Intel Xeon, Intel Xeon Platinum 8488C).", "r²SCAN+rVV10 force constants by finite differences in the DFT code, 2 runs (3 to 6 atoms): 52 to 191 s each on 8 vCPUs (AMD EPYC).", "single points of a molecule or a capped cluster in HSE06-D3(BJ), ωB97M-V, r²SCAN+rVV10, in a triple-zeta basis, in the DFT code, 8 runs (3 to 18 atoms): 3 to 33 s each on 8 vCPUs (AMD EPYC, AMD EPYC 9755).", "CCSD(T) of a molecule or a capped cluster in a triple-zeta basis, with MP2 in a quadruple-zeta one, in the DFT code, 5 runs (3 to 15 atoms): 5 to 112 s each on 8 vCPUs (AMD EPYC, AMD EPYC 9755).", "CCSD(T) of a molecule or a capped cluster in a triple-zeta basis, with MP2 in a quadruple-zeta one, in the DFT code, 3 runs (18 atoms): 63 to 104 s each on 16 vCPUs (AMD EPYC)."]}